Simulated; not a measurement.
{"formula": "SrAuGe", "space_group": "P6_3/mmc", "property": "a calculation that gave no result", "of": {"calculation": "magnetocrystalline anisotropy", "settings": {"functional": "r2SCAN", "self-consistent": false}}, "method": {"name": "magnetocrystalline anisotropy, for the crystal as relaxed in r²SCAN", "program": "dft"}, "caution": "The crystal's structure or ground state is in some doubt; see the notes after the results.", "structure": {"cell": {"a": 4.403, "c": 9.099}, "sites": [["Sr", "2a", 0, 0, 0], ["Au", "2c", "1/3", "2/3", 0.25], ["Ge", "2d", "1/3", "2/3", 0.75]], "relaxed_in": "r²SCAN", "starting_structure": "a calculated one from the Alexandria database"}, "ground_state": {"method": "r²SCAN", "program": "dft", "energy_above_hull_meV_per_atom": 12, "magnetic_order": "ferromagnetic"}, "notes_on_the_results": {"notes": ["The anisotropy is not settled, since the spins' response to spin–orbit coupling could not be solved.", "The remaining notes are on the crystal's structure and ground state.", "The crystal lies 12 meV per atom above another structure of this formula, one from our own calculations in space group Imm2.", "DFT often gives a metal weak moments that the real one lacks, so this one's may not be real."]}, "run_times": {"this_calculation": ["r²SCAN single point with force-theorem magnetic anisotropy, stopped by an error (6 atoms, 324 k-points, spin-polarised): 21 s on 16 vCPUs (Intel Xeon)."]}}